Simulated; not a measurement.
{"formula": "SrAg2Sn2", "space_group": "I4/mmm", "property": "vacancy", "of": {"defect": "Sr vacancy", "charge": 0}, "method": {"name": "r²SCAN supercell, relaxed in a fixed cell", "program": "dft", "known_error": "In 25 pure metals the vacancy's energy was 0.3 eV from the measured one on average and up to 1.1 eV off; no alloy or metallic compound was checked, and of magnetic compounds only two oxides, whose O vacancies were 0.3 and 0.9 eV too high."}, "notes": ["It is in a supercell of 50 atoms that repeats every 10.5 Å.", "In the compound the chemical potential of Sr is at most its element's, and wherever it is lower, the vacancy costs less by as much.", "The values leave out spin–orbit coupling."], "values": {"formation_energy_with_its_atom_put_in_its_element_eV": 3.61, "the_same_with_no_atom_moved_eV": 3.67, "element_as": "fcc Sr (space group Fm-3m, ferromagnetic in r²SCAN, unlike the real metal; the moments lower that metal by about 8 meV per Sr atom)", "change_of_net_moment_muB": 0.0}, "structure": {"cell": {"a": 4.697, "c": 11.631}, "sites": [["Sr", "2a", 0, 0, 0], ["Ag", "4d", 0, 0.5, 0.25], ["Sn", "4e", 0, 0, 0.3787]], "relaxed_in": "r²SCAN", "starting_structure": "a measured one from the Crystallography Open Database"}, "ground_state": {"method": "r²SCAN", "program": "dft", "energy_above_hull_meV_per_atom": 0, "magnetic_order": "none"}, "notes_on_the_results": {"notes": ["Relaxing moves the nearest atoms: 8 Sn by between 0.13 Å inwards and 0.04 Å outwards; 8 Ag by 0.08 Å outwards on average.", "A learned potential (PET-OMat) gave DFT its first guess, and found no other low minimum by pushing the atoms around this vacancy."]}, "run_times": {"this_property": ["The learned potential PET-OMat, relaxations of a supercell with a vacancy (49 atoms, 1 defect position): 36 s on 16 vCPUs (AMD EPYC).", "r²SCAN relaxation in a fixed cell, 2 runs (12 k-points): 37 s (50 atoms, 5 steps) and 44 s (49 atoms, 6 steps) on 16 vCPUs (AMD EPYC).", "r²SCAN single point, 6 runs: from 21 s (49 atoms, 12 k-points) to 2.8 min (50 atoms, 120 k-points) on 16 vCPUs (AMD EPYC), summing to 7.3 min.", "r²SCAN single point (5 atoms, 120 k-points): 17 s on 4 vCPUs (AMD EPYC).", "Together these used 2.5 vCPU-hours.", "Its runs, timed or not, include those on the perfect crystal, but not any shared ones behind its element's energy."]}}